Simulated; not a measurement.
{"formula": "Y2IrZn", "space_group": "Amm2", "property": "plasma frequency and Fermi velocity", "method": {"name": "r²SCAN", "program": "The DFT code and BoltzTraP2 26.3.1", "known_error": "In our tests on 28 metals, its plasma frequencies missed the measured ones by 13% in the median and were mostly too high, most of all in the magnets Fe and FeSn, at 1.7 and 2.6 times the measured."}, "notes": ["BoltzTraP2 interpolated the bands from 396 irreducible k-points. The sums over the Fermi surface are at 300 K, without spin–orbit coupling. The plasma frequency is Drude's, unscreened. All electrons are taken to have one mean free path λ, which isn't calculated. Correlations that make electrons heavier are left out."], "values": {"plasma_frequency_eV": 3.35, "rms_fermi_velocity_1e5_m_per_s": 3.88, "resistivity_times_mean_free_path_1e-16_ohm_m2": 19.3, "lowest_plasma_frequency_eV": 2.87, "highest_plasma_frequency_eV": 3.63, "resistivity_times_mean_free_path_along_best_axis_1e-16_ohm_m2": 15.7, "resistivity_times_mean_free_path_along_worst_axis_1e-16_ohm_m2": 27.8}, "structure": {"cell": {"a": 4.28, "b": 3.92, "c": 10.621}, "sites": [["Y", "2a", 0, 0, 0], ["Y", "2b", 0.5, 0, 0.2793], ["Ir", "2a", 0, 0, 0.7121], ["Zn", "2b", 0.5, 0, 0.5705]], "relaxed_in": "r²SCAN", "starting_structure": "a calculated one from the Alexandria database"}, "ground_state": {"method": "r²SCAN", "program": "dft", "energy_above_hull_meV_per_atom": 43, "magnetic_order": "none"}, "notes_on_the_results": {"notes": ["The plasma frequency is 3.63 eV along a, 3.50 along b and 2.87 along c, with a root mean square of 3.35. On their own k-mesh, these sums have 0.64 states per eV and atom at the Fermi level.", "The resistivity times λ is 15.7 × 10⁻¹⁶ Ω m² along b, 17.9 along a and 27.8 along c, with a harmonic mean of 19.3.", "The remaining notes are on the crystal's structure and ground state.", "Another structure of this formula, one from Alexandria in space group P2_1/m, lies 33 meV per atom below the crystal."]}, "run_times": {"this_property": ["r²SCAN single point with band energies, 3 runs (4 atoms, 480 k-points): from 18 s (bands at 320 k-points) to 29 s (bands at 396 k-points) on 4 vCPUs, summing to 70 s.", "BoltzTraP2, band interpolation and Boltzmann transport, 2 runs (4 atoms, 4 bands): 4 s (150 irreducible k-points) and 4 s (396 irreducible k-points) on 4 vCPUs (Intel Xeon).", "Together these used 5.2 vCPU-minutes."]}}